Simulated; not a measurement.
{"formula": "CoBr2", "space_group": "P-3m1", "property": "magnetic ground state among collinear orders", "method": {"name": "r²SCAN+U+rVV10 (U = 2.3 eV on Co)", "program": "dft", "known_error": "On oxides and halides with a U in our tests, it told rightly whether a magnet has a net moment or is an antiferromagnet in 158 of 184, missed measured ordered moments by 0.3 μB on average, and gave an order to 10 of 11 that really have none. Its competing phases and elements may have used one too. Put on one zero, their energies agreed within 0.13 meV per atom in nine of ten, but about one magnetic run in fifty ended in another state."}, "notes": ["The moments are spins alone, and a site's is that within a sphere whose radius is about 0.4 of its atom's shortest bond.", "In our tests on five chlorides and bromides, the gap in r²SCAN with a U was up to 1.5 eV too narrow."], "caution": "Some of these results are doubtful; see the notes after them.", "structure": {"cell": {"a": 3.745, "c": 6.101}, "sites": [["Co", "1a", 0, 0, 0], ["Br", "2d", "1/3", "2/3", 0.2356]], "relaxed_in": "r²SCAN+U+rVV10 (U = 2.3 eV on Co)", "starting_structure": "a calculated one from the Materials Project"}, "values": {"magnetic_order": "antiferromagnetic", "kind_of_order_is_decided_in_this_method": true, "net_moment_μB_per_formula_unit": 0.0, "site_moments_μB": {"Co": [2.66, -2.66], "Br": [0.11, -0.11]}, "list_of_orders": [{"order": "the ground state's order (spins opposed in none of the Co–Co pairs at 3.75 Å, all at 6.11 Å and none at 6.49 Å)", "energy_meV_per_magnetic_atom": -2.3}, {"order": "parallel spins", "energy_meV_per_magnetic_atom": 0}, {"order": "spins opposed in 2/3 of the Co–Co pairs at 3.75 Å, all at 6.11 Å and 1/3 at 6.49 Å", "energy_meV_per_magnetic_atom": 1.0}, {"order": "spins opposed in 2/3 of the Co–Co pairs at 3.75 Å, none at 6.11 Å and 1/3 at 6.49 Å", "energy_meV_per_magnetic_atom": 1.4}]}, "measured": ["The measured magnetic order is antiferromagnetic, with ferromagnetic layers stacked antiferromagnetically, by neutron diffraction, at low temperature (quoted by McGuire, arXiv:1704.08225, 2017).", "The measured ordered moment of its Co atoms is 2.8 μB, by neutron diffraction (quoted by McGuire, arXiv:1704.08225, 2017).", "A real order can be non-collinear, or repeat over a longer distance than any of the few arrangements that are calculated.", "An ordered moment that is measured by neutrons includes the orbital part, and in an antiferromagnet is lowered by zero-point fluctuations of the spins, while a calculated one is the spin within a sphere."], "ground_state": {"method": "r²SCAN+U+rVV10", "program": "dft", "energy_above_hull_meV_per_atom": 0}, "notes_on_the_results": {"notes": ["By their coarse meshes of k-points, the list's energies can be several meV off.", "Spins are parallel out to 3.74 Å, and opposed in all of the Co–Co pairs at 6.10 Å and in none at 6.49 Å. The spins form alternating (001) layers, 6.1 Å apart.", "This is the lowest state found from seven collinear starts. The list's distances and energies, per Co, are from rougher runs with fewer k-points, on the structure relaxed from parallel spins. With the two compared states relaxed and with the full k-points, this state lies 2.3 meV per Co below parallel spins. The list leaves out further states, from +2.9 up.", "The electrons with a U may settle in several states, and this is the lowest that a search found in this cell."]}}